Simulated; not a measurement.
{"formula": "Rh2IrPt", "space_group": "Pmmm", "property": "electric field gradients and quadrupole couplings", "method": {"name": "r²SCAN", "program": "dft", "known_error": "These runs use's own PAW data, which differ from the ground state's."}, "notes": ["The gradients are for atoms at rest. Vzz is the tensor's principal value of largest size. A coupling is the size of eQVzz/h, for the isotope's tabulated quadrupole moment Q (Stone, IAEA, INDC(NDS)-0833, 2021).", "Spin–orbit coupling is left out, which can move the gradients at and beside Ir and Pt. In our tests it moved some heavy elements' by next to nothing, and Bi's in Bi₂Se₃ by over half.", "We haven't compared a gradient at Pt with measurement, so the known error doesn't cover it."], "caution": "Some of these results are doubtful; see the notes after them.", "structure": {"cell": {"a": 2.716, "b": 3.838, "c": 5.451}, "sites": [["Rh", "2q", 0, 0, 0.2425], ["Ir", "1f", 0.5, 0.5, 0], ["Pt", "1h", 0.5, 0.5, 0.5]], "relaxed_in": "r²SCAN", "starting_structure": "a calculated one from the Alexandria database"}, "values": {"sites": {"Rh": {"Vzz_1e21_V_per_m2": 0.38, "asymmetry": 0.49}, "Ir": {"Vzz_1e21_V_per_m2": -0.62, "asymmetry": 0.9, "Vzz_axis": "along c (towards a neighbouring Pt)", "isotope": "191Ir", "quadrupole_coupling_size_MHz": 12.1, "highest_NQR_line_MHz": 6.84}, "Pt": {"Vzz_1e21_V_per_m2": -1.37, "asymmetry": 0.7}}}, "ground_state": {"method": "r²SCAN", "program": "dft", "energy_above_hull_meV_per_atom": 19, "magnetic_order": "none"}, "notes_on_the_results": {"notes": ["At Ir, a coarser mesh of k-points changes the gradient by 5%.", "By Löwdin's projections in the DFT code, Ir's d orbitals hold 7.81 electrons, and dxy + dx²−y² − (dxz + dyz)/2 − dz² is −0.03, with z along the axis of Vzz. These counts move charge from anions to cations, so they compare only between sites with like neighbours, and to about 0.03 electron. A positive imbalance makes Vzz more positive, but uneven p orbitals, which aren't counted, often outweigh it.", "The gradient at Pt is what is left of large parts that cancel.", "The gradient at Ir is less sure than the known error says.", "At Rh and Pt, a coarser mesh of k-points may change the gradient by up to a quarter, or by 0.04 × 10²¹ V/m² where it is small.", "Where the asymmetry is near 1, Vzz's sign and axis say little.", "The remaining notes are on the crystal's structure and ground state.", "The crystal lies 19 meV per atom above another structure of this formula, one from our own calculations in space group P4/mmm."]}, "run_times": {"this_property": ["r²SCAN single point with electric field gradients (4 atoms, 17,640 k-points): 57 s on 16 vCPUs (Intel Xeon).", "r²SCAN single point with electric field gradients on a coarser k-mesh as a check (4 atoms, 6,776 k-points): 48 s on 4 vCPUs (Intel Xeon).", "r²SCAN single point (4 atoms, 3,672 k-points): 57 s on 4 vCPUs (Intel Xeon).", "Together these used 22 vCPU-minutes."]}}